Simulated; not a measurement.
{"formula": "Ag2MnFe2(PO4)3", "space_group": "C2/c", "property": "band gap and magnetic moments under pressure", "method": {"name": "r²SCAN+U (U = 1.7 eV on Mn and 2.5 eV on Fe), from cells of slightly less and more volume with the shape and atoms relaxed, at 0 K", "program": "dft", "known_error": "In our tests of r²SCAN on nine mostly stiff crystals without moments, the gap's dE/d ln V was on average 1.0 eV from the measured one and its dE/dP 7 meV per GPa, though a soft crystal's error per GPa can be many times that, and those tests say nothing of a magnet's slopes."}, "notes": ["The remaining notes are on the crystal's structure and ground state.", "In our tests on oxides, the gap in r²SCAN with a U missed measured ones by 0.5 eV on average, and was about as often too wide as too narrow.", "r²SCAN+U can choose the wrong magnetic order, or give one to a crystal that really has none."], "caution": "Some of these results are doubtful; see the notes after them.", "structure": {"cell": {"a": 12.056, "b": 12.627, "c": 6.536, "beta": 114.04}, "sites": [["Ag", "4a", 0, 0, 0], ["Ag", "4e", 0, 0.4923, 0.25], ["Mn", "4e", 0, 0.7668, 0.25], ["Fe", "8f", 0.2211, 0.3369, 0.6242], ["P", "4e", 0, 0.2141, 0.25], ["P", "8f", 0.2363, 0.3916, 0.1184], ["O", "8f", 0.0442, 0.2841, 0.4631], ["O", "8f", 0.102, 0.1412, 0.2504], ["O", "8f", 0.1289, 0.1026, 0.8334], ["O", "8f", 0.1643, 0.3361, 0.8903], ["O", "8f", 0.1784, 0.4978, 0.6061], ["O", "8f", 0.2222, 0.3259, 0.3071]], "relaxed_in": "r²SCAN+U (U = 1.7 eV on Mn and 2.5 eV on Fe)", "starting_structure": "a calculated one from the Materials Project"}, "values": {"gap_slope_with_pressure_meV_per_GPa": 7.0, "gap_slope_with_log_volume_eV": -0.88, "least_direct_gap_slope_with_log_volume_eV": -0.88, "log_moment_slope_with_log_volume": 0.05, "hydrostatic_bulk_modulus_GPa": 127}, "ground_state": {"method": "r²SCAN+U", "program": "dft", "energy_above_hull_meV_per_atom": 4, "band_gap_eV": 0.52, "magnetic_order": "antiferromagnetic"}, "notes_on_the_results": {"notes": ["With 2% less and more volume (steps of 0.02 in ln V), and the shape and atoms relaxed, in the same magnetic order, the pressure changes by +2.66 and −2.42 GPa, which is a bulk modulus of 127 GPa. Each 1% of volume changes a by 0.38%, b by 0.42% and c by 0.30%, and the angles too.", "The r²SCAN+U gap changes by +18 meV when squeezed and by −17 meV when stretched, so dE/d ln V is −0.88 eV and dE/dP is 7.0 meV per GPa.", "The gap stays direct, so the least direct gap has nearly the same slope.", "The integral of the spin density's size, which is 0.69 μB per atom, changes by −0.09% when squeezed and by +0.09% when stretched, so d ln m/d ln V is 0.05.", "A slope of under 1 eV in the volume is within the method's error, so even its sign is unsure."]}, "run_times": {"this_property": ["r²SCAN+U relaxation in a fixed cell, 11 runs (80 atoms, 60 k-points, spin-polarised): from 8.6 min (3 steps) to 22 min (5 steps) on 16 vCPUs (Intel Xeon), summing to 2.8 h.", "r²SCAN+U single point with band energies, 3 runs (80 atoms, 60 k-points, spin-polarised): from 4.9 min to 7.0 min (both of those: bands at 28 k-points) on 16 vCPUs (Intel Xeon), summing to 17 min.", "Together these used 49 vCPU-hours."]}}